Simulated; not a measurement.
{"formula": "Dy2NpN4", "space_group": "Pbam", "property": "band gap", "method": {"name": "HSE06, without phonons or spin–orbit coupling", "program": "our DFT code", "known_error": "We have no test on such magnets, and in our tests on four magnetic dioxides of actinides HSE06 missed the measured gap by 0.3 eV on average."}, "notes": ["Whether the gap is direct is judged in the zone of the magnetic cell, which is twice as large as the crystal's primitive cell and folds its bands.", "Real 4f levels can lie within the gap, and absorb light below it.", "Spin–orbit coupling, which is left out, splits a partly filled f shell, and may change this gap markedly.", "The remaining notes are on the crystal's structure and ground state.", "Dy is calculated as trivalent, with its 4f electrons held in the core, so their moment and levels are left out. Its PAW file is pslibrary's, regenerated with an added f projector that was set by agreement with VASP.", "A partly filled 5f shell has several states in r²SCAN, and a calculation can end in one that is up to 0.1 eV per atom above the lowest, with another gap and another ranking of the magnetic orders.", "The ground state's moments on neptunium are the spins alone, without the orbital moments that spin–orbit coupling brings. The real moments on neptunium, and their order, may be quite different, or they may vanish.", "r²SCAN puts the filled 5f levels of neptunium too high and the empty ones too low, so the real gap may be much wider than r²SCAN's.", "The ground state's values with spin–orbit coupling are our DFT code's without it, plus the changes that VASP finds in r²SCAN, since our DFT code can't add it with our PAW files that hold 4f electrons in the core.", "r²SCAN can choose the wrong magnetic order, or give one to a crystal that really has none."], "caution": "The crystal's structure or ground state is in some doubt; see the notes after the results.", "structure": {"cell": {"a": 5.792, "b": 9.574, "c": 3.517}, "sites": [["Dy", "4g", 0.0692, 0.3218, 0], ["Np", "2b", 0, 0, 0.5], ["N", "4g", 0.2313, 0.0472, 0], ["N", "4h", 0.1394, 0.8065, 0.5]], "relaxed_in": "r²SCAN", "starting_structure": "a calculated one from the Alexandria database"}, "values": {"band_gap_eV": 2.19, "gap_type": "indirect", "least_direct_gap_eV": 2.63, "band_gap_with_spin_orbit_eV": null}, "ground_state": {"method": "r²SCAN", "program": "our DFT code", "energy_above_hull_meV_per_atom": 0, "band_gap_eV": 1.02, "band_gap_with_spin_orbit_eV": 0.8, "magnetic_order_without_4f_moments": "antiferromagnetic"}, "notes_on_the_results": {"notes": ["HSE06 with spin–orbit coupling isn't set up here for magnets. The change that the coupling makes in VASP's r²SCAN would leave a gap of 1.97 eV, but what it does to this partly filled shell there needn't hold in HSE06.", "The remaining notes are on the crystal's structure and ground state.", "The ground state's band edges weren't searched for again with spin–orbit coupling, so its gap with that may be too wide."]}, "run_times": {"this_property": ["Our DFT code, HSE06 single point with band energies, 2 runs (28 atoms, 24 k-points, bands at 6 k-points, spin-polarised): 14 to 19 min each on 16 vCPUs (Intel Xeon).", "Our DFT code, PBEsol+U single point, 2 runs (28 atoms, 8 k-points, spin-polarised): 31 to 33 s each on 4 vCPUs (Intel Xeon).", "Our DFT code, PBEsol+U search for the lowest filling of the orbitals (28 atoms, 8 k-points, spin-polarised, light settings): 42 s on 4 vCPUs (Intel Xeon).", "Together these used 9.1 vCPU-hours."]}}